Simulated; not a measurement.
{"formula": "Sr3Fe2RuO9", "space_group": "P4/mmm", "property": "magnetic ground state among collinear orders", "method": {"name": "r²SCAN+U (U = 2.5 eV on Fe)", "program": "dft", "known_error": "On oxides and halides with a U in our tests, it told rightly whether a magnet has a net moment or is an antiferromagnet in 158 of 184, missed measured ordered moments by 0.3 μB on average, and gave an order to 10 of 11 that really have none. Its competing phases and elements may have used any of our builds. Put on one zero, their energies agreed within 0.13 meV per atom in nine of ten, but about one magnetic run in fifty ended in another state."}, "notes": ["The moments are spins alone, and a site's is that within a sphere whose radius is about 0.4 of its atom's shortest bond. That holds only a third to three quarters of a 4d or 5d ion's spin.", "A label such as O2 counts that element's sites, in the structure's order."], "caution": "Some of these results are doubtful; see the notes after them.", "structure": {"cell": {"a": 3.858, "c": 12.054}, "sites": [["Sr", "1a", 0, 0, 0], ["Sr", "2g", 0, 0, 0.3191], ["Fe", "2h", 0.5, 0.5, 0.1598], ["Ru", "1d", 0.5, 0.5, 0.5], ["O", "1c", 0.5, 0.5, 0], ["O", "2e", 0, 0.5, 0.5], ["O", "2h", 0.5, 0.5, 0.3403], ["O", "4i", 0, 0.5, 0.1692]], "relaxed_in": "r²SCAN+U (U = 2.5 eV on Fe)", "starting_structure": "a calculated one from the Materials Project"}, "values": {"magnetic_order": "antiferromagnetic", "kind_of_order_is_decided_in_this_method": true, "net_moment_μB_per_formula_unit": 0.0, "site_moments_μB": {"Fe": [3.63, -3.63], "Ru": [1.43, -1.43], "O2": [0.2, -0.2, 0.0], "O3": [0.22, -0.22], "O4": [0.05, -0.05, 0.0]}, "list_of_orders": [{"order": "spins opposed in half of the Fe–Fe pairs at 3.84 Å, 1/4 at 3.89 Å, 1/4 of the Ru–Ru pairs at 3.89 Å and half of the Fe–Ru pairs at 3.98 Å", "energy_meV_per_magnetic_atom": -6.5}, {"order": "spins opposed in all of the Fe–Fe pairs at 3.84 Å, none at 3.89 Å, none of the Ru–Ru pairs at 3.89 Å and none of the Fe–Ru pairs at 3.98 Å", "energy_meV_per_magnetic_atom": -5.3}, {"order": "spins opposed in all of the Fe–Fe pairs at 3.84 Å, none at 3.89 Å, none of the Ru–Ru pairs at 3.89 Å and all of the Fe–Ru pairs at 3.98 Å", "energy_meV_per_magnetic_atom": -2.6}, {"order": "Fe opposed to Ru (spins opposed in none of the Fe–Fe pairs at 3.84 Å, none at 3.89 Å, none of the Ru–Ru pairs at 3.89 Å and all of the Fe–Ru pairs at 3.98 Å)", "energy_meV_per_magnetic_atom": -0.3}, {"order": "parallel spins", "energy_meV_per_magnetic_atom": 0}, {"order": "the ground state's order (spins opposed in all of the Fe–Fe pairs at 3.84 Å, half at 3.89 Å, half of the Ru–Ru pairs at 3.89 Å and none of the Fe–Ru pairs at 3.98 Å)", "energy_meV_per_magnetic_atom": 10.1}, {"order": "spins opposed in all of the Fe–Fe pairs at 3.84 Å, all at 3.89 Å, all of the Ru–Ru pairs at 3.89 Å and all of the Fe–Ru pairs at 3.98 Å", "energy_meV_per_magnetic_atom": 89}]}, "ground_state": {"method": "r²SCAN+U", "program": "dft", "energy_above_hull_meV_per_atom": 37}, "notes_on_the_results": {"notes": ["By their coarse meshes of k-points, the list's energies can be several meV off.", "Another structure of this formula, one from Alexandria in space group P-3m1, lies 17 meV per atom below the crystal.", "Spins are opposed in 3/5 of the Fe–Fe pairs at 3.86 Å and in half of the Ru–Ru pairs at 3.86 Å. The spins form (101) layers 1.2 Å apart, three up and three down. The pairs that O bridges at over 140° are Fe–O–Fe at 3.86 Å (173 to 180°), 3/5 opposed; Ru–O–Ru at 3.86 Å (180°), half opposed; and Fe–O–Ru at 4.10 Å (180°), all parallel.", "This is the lowest state found from 15 collinear starts. The list's distances and energies, per Fe or Ru atom, are from rougher runs with fewer k-points, on the structure relaxed from parallel spins. With the two compared states relaxed and with the full k-points, this state lies 24 meV per Fe or Ru atom below parallel spins. The order that is lowest in the list ends 1.6 meV per Fe or Ru atom above this one. The list leaves out further states, from −2.4 up.", "In its magnetic order, a distortion strains the crystal by up to 0.2% and shifts atoms by up to 0.02 Å, which is averaged out in the structure that is given.", "The electrons with a U may settle in several states, and this is the lowest that a search found in this cell.", "The crystal comes out as a metal with its U, which suits insulators: a U favours moments, and an order of charges or orbitals that would open a gap can be missed.", "The ground state leaves out spin–orbit coupling, which is strong on Ru, and can change or remove the moments, and with them the order and any gap."]}}